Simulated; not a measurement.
{"formula": "CaNi3Ga2", "space_group": "P6/mmm", "property": "electron–phonon coupling and superconductivity", "method": {"name": "Harmonic phonons and their coupling to the electrons by linear response in r²SCAN, without spin–orbit coupling, and then the isotropic Eliashberg equations, with an assumed μ* of 0.13, the conventional value (arXiv:cond-mat/9604124), which we take at the phonons' root mean square energy", "program": "dft", "known_error": "In our tests on 39 superconductors it gave 0.3 to 5.5 times the measured transition temperature, and typically 1.3 times, on 20 its λ was typically 1.5 times the value inferred from experiment, and a few metals that hardly superconduct, or don't, got transitions of up to 12 K."}, "notes": ["The mesh of phonons stands for a supercell 11 Å wide. The electrons' smearing of 0.4 eV, with which the phonons were calculated, can hide a weak charge-density wave. For the sums over the Fermi surface, the phonons and their coupling were interpolated onto a much denser mesh.", "A transition temperature of zero means that none was found down to 0.1 K."], "caution": "Some of these results are doubtful; see the notes after them.", "values": {"electron_phonon_coupling_lambda": 0.23, "lambda_by_the_element_that_moves": {"Ca": 0.03, "Ni": 0.11, "Ga": 0.08}, "three_lowest_branches_share_of_lambda_percent": 39, "most_strongly_coupled_share_of_the_zone_that_gives_half_of_lambda_percent": 40, "superconducting_temperature_K": 0.0, "superconducting_temperature_at_other_mu_star_K": {"0.10": 0, "0.16": 0}, "superconducting_temperature_anisotropic_K": 0.0, "sommerfeld_coefficient_with_phonon_enhancement_mJ_per_K2_per_mol_of_formula_units": 5.0, "states_of_both_spins_at_fermi_level_per_eV_per_atom": 0.29, "plasma_energy_eV": 4.9, "root_mean_square_fermi_speed_1e6_m_per_s": 0.69, "coupling_weighted_logarithmic_mean_phonon_energy_meV": 15, "coupling_weighted_root_mean_square_phonon_energy_meV": 18, "lambda_times_mean_square_phonon_energy_meV2": 74, "phonon_energy_below_which_half_of_lambda_lies_meV": 16, "highest_phonon_energy_meV": 39}, "structure": {"cell": {"a": 5.219, "c": 3.763}, "sites": [["Ca", "1a", 0, 0, 0], ["Ni", "3g", 0.5, 0, 0.5], ["Ga", "2c", "1/3", "2/3", 0]], "relaxed_in": "r²SCAN", "starting_structure": "a calculated one from the Open Quantum Materials Database"}, "ground_state": {"method": "r²SCAN", "program": "dft", "energy_above_hull_meV_per_atom": 0, "magnetic_order": "none"}, "notes_on_the_results": {"notes": ["With an eighth of the points on the mesh for the Fermi surface, λ comes out within 1%. The full mesh's density of states is within 3% of the converged one. The phonons' own mesh wasn't refined. The phonons were calculated directly at none of the wavevectors that would double the primitive cell, so an instability there could be missed."]}, "run_times": {"this_property": ["r²SCAN single point, 2 runs (6 atoms): 7 s (150 k-points) and 9 s (1,300 k-points) on 4 vCPUs (Intel Xeon).", "r²SCAN relaxation (6 atoms, 490 k-points, 2 steps): 13 s on 4 vCPUs (Intel Xeon).", "r²SCAN DFPT electron–phonon coupling with its ground state, Boltzmann resistivity and Eliashberg equations (6 atoms, 9×9×9 k-mesh, 3×3×3 q-mesh, 22×22×22 fine k- and q-mesh): 5.4 min on 60 vCPUs (Intel Xeon).", "Together these used 5.4 vCPU-hours."]}}